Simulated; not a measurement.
{"series": "on amorphous SiO₂ with 4.1 OH per nm²: first a precursor of Zr binds at O–H and loses NMe₂ as HNMe₂; and in this step the grafted group loses NMe₂ as HNMe₂ to another O–H", "what_changes": "the rest of the precursor", "about": "These values are gathered from the members' own records, and the series may have further members that aren't given here. A pair of members is compared in the methods that have both. The methods disagree on it if two put it in opposite orders, each by more than any stated margin, and it's otherwise too close to tell if one is within that margin. Signs are counted likewise. A percentage is null where the mean size is within the margin. Agreement between methods doesn't show that they're right.", "quantities": [{"quantity": "the barrier from the lowest earlier minimum on the surface to the saddle, in eV", "methods_and_checks": ["Plane-wave PAW DFT on slabs in the DFT code, with no zero-point terms. A learned potential proposed the structures, r²SCAN+rVV10 converged them, and any other method is a single point on those. This sort of step missed our check against measurements. Against 4 measured apparent activation energies, of silanes with silica's OH and of water with Al–CH₃, with zero-point terms added, r²SCAN+rVV10 was off by 0.27 eV on average (31% of their mean size), and too low in 2. On the same structures the error was 0.26 eV (30%) in HSE06-D3(BJ), 0.28 eV (33%) in rev-vdW-DF2, 0.48 eV (56%) in RPBE. Of 5 differences over 0.3 eV between those cases, r²SCAN+rVV10 had the right sign in 3, and was off by 0.45 eV (55%) on average. One reference was measured in supercritical CO₂, and one is our slope through two measured rates. No barrier of a metal precursor, or on a nitride, was checked. As a rough test of energies, one molecule's ligand exchanges in r²SCAN+rVV10 released this share of a whole cycle's measured heat, which includes the film's condensation: 72% for Al₂O₃. RPBE has no dispersion term, so can put a state that dispersion binds, as it does a large adsorbed molecule, far too high. The methods' agreement is therefore also counted without it."], "members": [{"member": "Zr(NMe₂)₄", "note": "Its own record lists a doubt. Its step draws two distant sites together, and its energies may be far lower at a closer pair. Its first exchange was kept to paired silanols, and so may be at another site than that exchange's own record has. It lies at whichever site of one amorphous patch its own search chose, so a difference from another member can be that of their sites.", "r²SCAN+rVV10": 0.1, "HSE06-D3(BJ)": 0.16, "rev-vdW-DF2": 0.12, "RPBE": 0.31, "ωB97M-V": 0.19}, {"member": "ZrCp(NMe₂)₃", "note": "Its first exchange was kept to paired silanols, and so may be at another site than that exchange's own record has. It lies at whichever site of one amorphous patch its own search chose, so a difference from another member can be that of their sites.", "r²SCAN+rVV10": 0.37, "HSE06-D3(BJ)": 0.42, "rev-vdW-DF2": 0.38, "RPBE": 0.5, "ωB97M-V": 0.49}], "agreement": {"margin": 0.03, "all methods but RPBE": {"on_each_member's_sign": {"agree": 2, "disagree": 0}, "on_each_pair's_order": {"agree": 1, "disagree": 0}}, "all methods": {"on_each_member's_sign": {"agree": 2, "disagree": 0}, "on_each_pair's_order": {"agree": 1, "disagree": 0}}, "HSE06-D3(BJ) against r²SCAN+rVV10": {"on_each_member's_sign": {"agree": 2, "disagree": 0}, "on_each_pair's_order": {"agree": 1, "disagree": 0}, "mean_difference": 0.055, "mean_absolute_difference_as_percent_of_the_mean_size": 23.4, "mean_absolute_difference_in_changes_between_members_as_percent_of_their_mean_size": 3.7}, "rev-vdW-DF2 against r²SCAN+rVV10": {"on_each_member's_sign": {"agree": 2, "disagree": 0}, "on_each_pair's_order": {"agree": 1, "disagree": 0}, "mean_difference": 0.015, "mean_absolute_difference_as_percent_of_the_mean_size": 6.4, "mean_absolute_difference_in_changes_between_members_as_percent_of_their_mean_size": 3.7}, "ωB97M-V against r²SCAN+rVV10": {"on_each_member's_sign": {"agree": 2, "disagree": 0}, "on_each_pair's_order": {"agree": 1, "disagree": 0}, "mean_difference": 0.105, "mean_absolute_difference_as_percent_of_the_mean_size": 44.7, "mean_absolute_difference_in_changes_between_members_as_percent_of_their_mean_size": 11.1}, "RPBE against r²SCAN+rVV10": {"on_each_member's_sign": {"agree": 2, "disagree": 0}, "on_each_pair's_order": {"agree": 1, "disagree": 0}, "mean_difference": 0.17, "mean_absolute_difference_as_percent_of_the_mean_size": 72.3, "mean_absolute_difference_in_changes_between_members_as_percent_of_their_mean_size": 29.6}}}, {"quantity": "the reaction energy, in eV", "methods_and_checks": ["Plane-wave PAW DFT on slabs in the DFT code, with no zero-point terms. A learned potential proposed the structures, r²SCAN+rVV10 converged them, and any other method is a single point on those. This sort of step missed our check against measurements. Against 4 measured apparent activation energies, of silanes with silica's OH and of water with Al–CH₃, with zero-point terms added, r²SCAN+rVV10 was off by 0.27 eV on average (31% of their mean size), and too low in 2. On the same structures the error was 0.26 eV (30%) in HSE06-D3(BJ), 0.28 eV (33%) in rev-vdW-DF2, 0.48 eV (56%) in RPBE. Of 5 differences over 0.3 eV between those cases, r²SCAN+rVV10 had the right sign in 3, and was off by 0.45 eV (55%) on average. One reference was measured in supercritical CO₂, and one is our slope through two measured rates. No barrier of a metal precursor, or on a nitride, was checked. As a rough test of energies, one molecule's ligand exchanges in r²SCAN+rVV10 released this share of a whole cycle's measured heat, which includes the film's condensation: 72% for Al₂O₃. RPBE has no dispersion term, so can put a state that dispersion binds, as it does a large adsorbed molecule, far too high. The methods' agreement is therefore also counted without it."], "members": [{"member": "Zr(NMe₂)₄", "note": "Its own record lists a doubt. Its step draws two distant sites together, and its energies may be far lower at a closer pair. Its first exchange was kept to paired silanols, and so may be at another site than that exchange's own record has. It lies at whichever site of one amorphous patch its own search chose, so a difference from another member can be that of their sites.", "r²SCAN+rVV10": -0.18, "HSE06-D3(BJ)": -0.19, "rev-vdW-DF2": -0.2, "RPBE": -0.57, "ωB97M-V": -0.24}, {"member": "ZrCp(NMe₂)₃", "note": "Its first exchange was kept to paired silanols, and so may be at another site than that exchange's own record has. It lies at whichever site of one amorphous patch its own search chose, so a difference from another member can be that of their sites.", "r²SCAN+rVV10": 0.08, "HSE06-D3(BJ)": 0.14, "rev-vdW-DF2": 0.14, "RPBE": -0.36, "ωB97M-V": 0.05}], "agreement": {"margin": 0.03, "all methods but RPBE": {"on_each_member's_sign": {"agree": 2, "disagree": 0}, "on_each_pair's_order": {"agree": 1, "disagree": 0}}, "all methods": {"on_each_member's_sign": {"agree": 1, "disagree": 1}, "on_each_pair's_order": {"agree": 1, "disagree": 0}}, "HSE06-D3(BJ) against r²SCAN+rVV10": {"on_each_member's_sign": {"agree": 2, "disagree": 0}, "on_each_pair's_order": {"agree": 1, "disagree": 0}, "mean_difference": 0.025, "mean_absolute_difference_as_percent_of_the_mean_size": 26.9, "mean_absolute_difference_in_changes_between_members_as_percent_of_their_mean_size": 26.9}, "rev-vdW-DF2 against r²SCAN+rVV10": {"on_each_member's_sign": {"agree": 2, "disagree": 0}, "on_each_pair's_order": {"agree": 1, "disagree": 0}, "mean_difference": 0.02, "mean_absolute_difference_as_percent_of_the_mean_size": 30.8, "mean_absolute_difference_in_changes_between_members_as_percent_of_their_mean_size": 30.8}, "ωB97M-V against r²SCAN+rVV10": {"on_each_member's_sign": {"agree": 2, "disagree": 0}, "on_each_pair's_order": {"agree": 1, "disagree": 0}, "mean_difference": -0.045, "mean_absolute_difference_as_percent_of_the_mean_size": 34.6, "mean_absolute_difference_in_changes_between_members_as_percent_of_their_mean_size": 11.5}, "RPBE against r²SCAN+rVV10": {"on_each_member's_sign": {"agree": 1, "disagree": 1}, "on_each_pair's_order": {"agree": 1, "disagree": 0}, "mean_difference": -0.415, "mean_absolute_difference_as_percent_of_the_mean_size": 319.2, "mean_absolute_difference_in_changes_between_members_as_percent_of_their_mean_size": 19.2}}}]}